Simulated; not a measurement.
{"material": "amorphous SiO₂/largely crystalline HfO₂ with an oxide layer of 75% Ag and 25% Sr", "family": "dipole layers between amorphous silica and largely crystalline hafnia", "design": {"dopant": "Ag", "codopant": "Sr", "share": 25}, "added_cations_1e14_per_cm2": {"Ag": 5.44, "Sr": 1.81}, "method": "Learned potentials made this structure. NEP89 quenched the two films, and PET-MAD relaxed them, and then, with every mass set to 25 u, melted the middle of the stack at 5000 K, held it at 3200 K for 4.5 ps, cooled it to 1400 K in 9 ps and then to 100 K, and relaxed it. r²SCAN at 500 eV (PAW, Γ point, dipole correction) then relaxed it for up to 12 steps, towards 0.12 eV/Å. Atoms tagged 0 stayed where the potentials put them, and those tagged 2 moved as one body. The undoped stacks' and crystalline oxides' values were calculated beforehand in the DFT code, with the same PAW files. A threshold shift is the vacuum step of a blank, which is the same stack with a layer of HfO₂, less this stack's.", "check_against_measurements": "This method missed its check: for six elements, differences between mean shifts were 0.32 V off, where 0.25 was allowed and predicting no change gives 0.44. That supports a large change's direction, and not its size. The other quantities are unchecked. No measured shift was compared for Ag. Measured with Sr alone, in other stacks: the most negative of five caps of unknown dose (Kirsch et al., Applied Physics Letters, 2008), whose shifts were 0.25 to 0.6 V in size (Sivasubramani et al., VLSI Symposium 2007).", "limits": "There is no silicon channel, gate metal or fixed charge, and the layer was put at the interface by hand. The potentials have no explicit long-range electrostatics. PET-MAD's energies favour large dipoles more than r²SCAN's do, so it probably exaggerates differences between layers. The slab's free faces can set its gap. The melt's height is fixed by an assumed volume for each oxide, which the added thickness mostly repeats.", "note": "This is one small glass. Its step scatters from glass to glass by 0.6 to 1.2 V, depending on the layer, so only the mean of many is a prediction. A state's shares are as the DFT code divides it among the atoms, and another division would give other shares.", "zero_of_the_shifts": "The blank only adds HfO₂ to HfO₂, which should shift nothing, yet its vacuum step lies 0.26 ± 0.05 V from that of the stack with no layer, for an unknown cause. So the zero of these shifts is unsure by about that much, and those from the blank were mostly more negative than the measured ones.", "threshold_shift_of_all_cells_V": {"mean": -1.051, "standard_error": 0.075, "cells": 123, "mean_from_the_stack_with_no_layer": -0.787}, "r2SCAN": {"vacuum_step_hafnia_less_silica_eV": 0.533, "slab_gap_eV": 1.945, "highest_filled_state_shares": {"O": 0.95, "Si": 0.0, "Hf": 0.04, "Ag": 0.0, "Sr": 0.0}, "lowest_empty_state_shares": {"O": 0.41, "Si": 0.04, "Hf": 0.03, "Ag": 0.51, "Sr": 0.01}, "threshold_shift_V": -1.54, "largest_force_left_eV_per_angstrom": 0.115, "dopants": {"Ag": {"effective_coordination_number": 2.87, "oxygen_bond_angstrom": 2.269, "share_of_its_oxygens_on_Si": 0.69, "share_of_its_oxygens_on_Hf": 0.44}, "Sr": {"effective_coordination_number": 5.69, "oxygen_bond_angstrom": 2.529, "share_of_its_oxygens_on_Si": 0.27, "share_of_its_oxygens_on_Hf": 0.73}}, "Si_O_Si_bridges": 46, "oxygens_on_one_Si": 5, "O_O_bonds": 0}, "structure_from_the_learned_potentials": {"cell_angstrom": [10.5, 10.5, 29.0], "elements": "O Si O Si O O O O O O Si O Si O O O O Si O Si O O O Si O O Si O O O O Si Si Si O O Si O Si O O O O O O O Si Si Si O Si O Si Si O Si O O O O Si O Si Si O O O O O O Si O O Hf O O Hf Hf Hf Hf O Hf O O Hf O Hf Hf Hf Hf O Hf O O O Hf O O Hf Hf O O O O O O O O O O O Hf Hf O O O O O Hf O Hf Hf O Hf Hf O O O Hf O O O O O O O Hf O O O O O O O Ag Sr Ag Ag O Ag Ag Ag O O Sr O O", "tags": "0111001110100100101001000110011000001110001100011101000001111011111110112112122221121222211112211221122221221212112122212112111222211211111212111111111111111", "positions_angstrom": [[3.092, 1.121, 7.763], [0.445, 9.509, 10.446], [5.375, 5.907, 9.855], [6.323, 8.846, 11.25], [2.183, 6.984, 5.972], [3.866, 6.94, 8.013], [1.89, 2.126, 9.902], [9.978, 8.487, 9.624], [3.292, 1.165, 11.985], [9.058, 6.115, 8.681], [4.497, 0.33, 12.696], [5.565, 9.463, 7.605], [1.804, 0.98, 8.729], [0.14, 6.305, 10.87], [3.583, 2.873, 5.949], [0.832, 9.074, 6.611], [7.21, 1.711, 10.416], [8.568, 6.41, 7.171], [1.712, 10.078, 9.609], [7.041, 9.083, 8.167], [3.903, 4.361, 8.246], [6.455, 7.514, 14.587], [1.005, 6.893, 8.284], [4.42, 4.039, 6.732], [9.868, 6.897, 6.282], [6.484, 7.297, 11.603], [7.257, 1.014, 11.897], [9.535, 0.22, 5.603], [8.294, 2.97, 8.232], [0.775, 2.02, 12.302], [4.905, 9.54, 11.739], [8.001, 0.454, 6.135], [0.483, 0.132, 6.337], [3.167, 1.306, 6.158], [6.786, 10.088, 5.398], [8.024, 4.979, 6.548], [3.093, 5.256, 11.758], [7.189, 4.388, 10.554], [6.856, 5.94, 14.432], [7.524, 7.674, 7.413], [7.779, 2.079, 5.957], [0.487, 0.898, 7.784], [6.811, 9.009, 9.734], [5.653, 5.037, 15.136], [7.997, 10.326, 7.665], [5.934, 3.531, 6.939], [3.774, 6.914, 6.368], [7.957, 3.103, 9.871], [2.191, 2.245, 11.504], [0.984, 8.637, 11.735], [7.532, 3.424, 6.881], [4.666, 5.256, 12.133], [3.947, 5.738, 9.119], [5.308, 9.598, 6.008], [4.627, 8.132, 5.657], [0.841, 7.464, 6.76], [4.285, 0.281, 5.591], [6.99, 5.315, 12.865], [7.394, 9.878, 12.007], [10.01, 0.271, 10.857], [9.872, 1.708, 11.585], [4.343, 5.45, 5.904], [10.301, 6.901, 9.378], [6.136, 5.64, 11.338], [9.457, 2.954, 10.596], [10.31, 6.916, 13.474], [2.621, 3.725, 11.965], [2.792, 5.706, 10.232], [8.603, 1.584, 12.629], [1.712, 0.873, 5.526], [0.793, 7.078, 12.209], [8.331, 5.65, 15.116], [3.726, 3.07, 21.596], [6.483, 8.355, 18.466], [7.835, 2.753, 17.94], [8.927, 8.316, 23.55], [1.302, 8.457, 18.104], [10.223, 3.065, 23.179], [2.312, 8.318, 22.078], [4.975, 3.066, 23.18], [6.447, 10.066, 21.788], [6.544, 1.255, 18.317], [5.06, 8.338, 19.89], [8.976, 6.565, 21.593], [9.21, 10.06, 19.496], [8.926, 1.318, 23.55], [10.223, 6.565, 23.178], [10.225, 10.065, 23.179], [7.56, 1.316, 22.075], [1.239, 4.716, 18.194], [2.524, 8.416, 19.871], [3.979, 3.103, 19.375], [2.187, 6.31, 12.618], [8.975, 10.064, 21.593], [3.678, 8.319, 23.554], [10.33, 6.207, 15.634], [0.078, 10.238, 17.893], [3.677, 4.822, 23.554], [2.311, 4.819, 22.079], [3.878, 6.576, 19.378], [0.063, 2.979, 17.916], [0.868, 4.816, 23.601], [3.677, 1.319, 23.553], [8.927, 4.817, 23.551], [1.198, 6.568, 21.79], [10.376, 4.791, 19.719], [8.977, 3.066, 21.592], [6.12, 8.315, 23.598], [2.554, 1.262, 19.926], [6.449, 3.065, 21.79], [10.324, 1.321, 19.838], [4.975, 10.065, 23.18], [1.226, 1.366, 18.394], [7.747, 6.902, 17.933], [6.119, 1.315, 23.601], [7.816, 10.022, 17.925], [1.198, 3.066, 21.791], [1.198, 10.068, 21.79], [7.562, 4.816, 22.075], [10.286, 8.193, 19.384], [2.31, 1.317, 22.079], [9.07, 6.43, 19.413], [7.836, 8.38, 20.013], [7.56, 8.316, 22.075], [3.919, 10.06, 19.469], [2.538, 4.793, 19.892], [5.307, 9.994, 17.789], [3.726, 10.067, 21.595], [4.974, 6.565, 23.179], [6.447, 6.565, 21.788], [3.727, 6.569, 21.594], [7.853, 4.797, 19.891], [7.8, 1.205, 19.962], [0.869, 8.316, 23.602], [5.168, 2.596, 17.535], [5.09, 1.312, 19.738], [9.134, 3.084, 19.451], [4.956, 4.841, 19.272], [0.582, 8.002, 16.134], [0.869, 1.315, 23.603], [2.303, 6.614, 18.013], [6.119, 4.815, 23.601], [1.354, 5.007, 15.885], [10.09, 5.939, 17.586], [4.496, 1.515, 15.83], [6.57, 4.8, 17.486], [5.469, 3.292, 13.796], [3.462, 4.95, 15.498], [2.598, 10.078, 17.84], [8.402, 8.254, 13.719], [9.15, 4.884, 12.306], [9.109, 8.983, 16.411], [2.542, 3.026, 17.949], [5.838, 1.373, 12.644], [4.44, 8.511, 15.738], [4.235, 10.494, 14.234], [5.017, 7.11, 17.668]]}, "structure_after_r2SCAN": {"cell_angstrom": [10.5, 10.5, 29.0], "elements": "O Si O Si O O O O O O Si O Si O O O O Si O Si O O O Si O O Si O O O O Si Si Si O O Si O Si O O O O O O O Si Si Si O Si O Si Si O Si O O O O Si O Si Si O O O O O O Si O O Hf O O Hf Hf Hf Hf O Hf O O Hf O Hf Hf Hf Hf O Hf O O O Hf O O Hf Hf O O O O O O O O O O O Hf Hf O O O O O Hf O Hf Hf O Hf Hf O O O Hf O O O O O O O Hf O O O O O O O Ag Sr Ag Ag O Ag Ag Ag O O Sr O O", "tags": "0111001110100100101001000110011000001110001100011101000001111011111110112112122221121222211112211221122221221212112122212112111222211211111212111111111111111", "positions_angstrom": [[3.092, 1.121, 7.763], [0.489, 9.47, 10.438], [5.385, 5.899, 9.818], [6.335, 8.756, 11.201], [2.183, 6.984, 5.972], [3.866, 6.94, 8.013], [1.853, 2.128, 9.886], [9.991, 8.469, 9.625], [3.266, 1.074, 11.874], [9.058, 6.115, 8.681], [4.444, 0.178, 12.558], [5.565, 9.463, 7.605], [1.804, 0.98, 8.729], [0.199, 6.241, 10.806], [3.583, 2.873, 5.949], [0.832, 9.074, 6.611], [7.229, 1.62, 10.384], [8.568, 6.41, 7.171], [1.733, 10.061, 9.578], [7.041, 9.083, 8.167], [3.903, 4.361, 8.246], [6.583, 7.254, 14.515], [1.005, 6.893, 8.284], [4.42, 4.039, 6.732], [9.868, 6.897, 6.282], [6.54, 7.219, 11.541], [7.251, 0.904, 11.857], [9.535, 0.22, 5.603], [8.294, 2.97, 8.232], [0.771, 2.005, 12.302], [4.888, 9.433, 11.567], [8.001, 0.454, 6.135], [0.483, 0.132, 6.337], [3.167, 1.306, 6.158], [6.786, 10.088, 5.398], [8.024, 4.979, 6.548], [3.137, 5.199, 11.744], [7.135, 4.306, 10.43], [6.983, 5.698, 14.296], [7.524, 7.674, 7.413], [7.779, 2.079, 5.957], [0.487, 0.898, 7.784], [6.874, 8.973, 9.716], [5.805, 4.762, 14.971], [7.997, 10.326, 7.665], [5.934, 3.531, 6.939], [3.774, 6.914, 6.368], [7.949, 3.034, 9.86], [2.182, 2.209, 11.49], [1.059, 8.572, 11.689], [7.532, 3.424, 6.881], [4.705, 5.212, 12.091], [3.947, 5.738, 9.119], [5.308, 9.598, 6.008], [4.627, 8.132, 5.657], [0.841, 7.464, 6.76], [4.285, 0.281, 5.591], [7.067, 5.188, 12.697], [7.386, 9.776, 11.988], [10.055, 0.219, 10.878], [9.868, 1.654, 11.599], [4.343, 5.45, 5.904], [10.305, 6.883, 9.372], [6.171, 5.556, 11.277], [9.44, 2.895, 10.605], [10.308, 6.772, 13.322], [2.66, 3.67, 11.94], [2.803, 5.665, 10.226], [8.58, 1.491, 12.61], [1.712, 0.873, 5.526], [0.848, 7.006, 12.133], [8.495, 5.292, 14.838], [3.894, 2.55, 21.199], [6.693, 7.842, 18.028], [8.054, 2.221, 17.526], [9.095, 7.797, 23.153], [1.492, 7.913, 17.782], [10.392, 2.546, 22.781], [2.48, 7.798, 21.68], [5.144, 2.546, 22.783], [6.615, 9.546, 21.391], [6.744, 0.749, 17.934], [5.279, 7.843, 19.481], [9.144, 6.045, 21.196], [9.399, 9.553, 19.122], [9.094, 0.799, 23.153], [10.391, 6.045, 22.781], [10.393, 9.545, 22.782], [7.728, 0.796, 21.678], [1.43, 4.211, 17.822], [2.727, 7.885, 19.489], [4.164, 2.595, 19.011], [2.24, 6.268, 12.591], [9.144, 9.545, 21.196], [3.846, 7.799, 23.157], [10.515, 5.835, 15.352], [0.305, 9.719, 17.544], [3.845, 4.303, 23.157], [2.479, 4.299, 21.682], [4.09, 6.073, 19.002], [0.262, 2.484, 17.525], [1.036, 4.296, 23.204], [3.845, 0.799, 23.156], [9.095, 4.298, 23.154], [1.366, 6.048, 21.392], [10.551, 4.281, 19.319], [9.145, 2.546, 21.195], [6.288, 7.795, 23.201], [2.744, 0.75, 19.512], [6.617, 2.546, 21.392], [10.511, 0.824, 19.441], [5.143, 9.545, 22.782], [1.411, 0.868, 18.005], [7.956, 6.378, 17.551], [6.287, 0.796, 23.204], [8.036, 9.524, 17.516], [1.366, 2.546, 21.394], [1.366, 9.548, 21.393], [7.73, 4.296, 21.678], [10.475, 7.713, 19.066], [2.478, 0.798, 21.682], [9.246, 5.949, 19.056], [8.011, 7.877, 19.602], [7.728, 7.797, 21.678], [4.132, 9.547, 19.092], [2.711, 4.268, 19.483], [5.512, 9.513, 17.389], [3.894, 9.547, 21.198], [5.142, 6.045, 22.782], [6.615, 6.046, 21.391], [3.895, 6.049, 21.197], [8.04, 4.281, 19.486], [7.98, 0.693, 19.562], [1.037, 7.796, 23.205], [5.376, 2.158, 17.231], [5.283, 0.791, 19.354], [9.322, 2.578, 19.061], [5.146, 4.335, 18.964], [0.879, 7.59, 15.767], [1.037, 0.796, 23.205], [2.542, 6.096, 17.602], [6.287, 4.295, 23.203], [1.472, 4.546, 15.49], [10.371, 5.601, 17.289], [4.417, 1.166, 15.645], [6.772, 4.282, 17.218], [5.563, 3.012, 13.793], [3.611, 4.643, 15.314], [2.828, 9.496, 17.434], [8.409, 8.038, 13.483], [9.278, 4.661, 12.418], [9.429, 8.718, 15.942], [2.754, 2.52, 17.524], [5.798, 1.208, 12.557], [4.411, 8.177, 15.538], [4.128, 10.222, 14.04], [5.197, 6.604, 17.297]]}, "run_times": ["melt and quench of 2 cells with the learned potential PET-MAD, 64 runs (157 atoms): 2,708 to 5,599 s each on 4 vCPUs (AMD EPYC, Intel Xeon).", "r²SCAN relaxation, 125 runs (157 atoms): 108 to 845 s each on 16 vCPUs (AMD EPYC, Intel Xeon).", "HSE06 single point, 4 runs (157 atoms): 424 to 968 s each on 16 vCPUs (AMD EPYC, Intel Xeon)."]}